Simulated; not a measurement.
{"material": "P4/mbm YB₄(001) on P2₁3 CoSi(100)", "family": "joints between two conductors", "design": {"substrate": "CoSi", "film": "YB4", "fit": 1}, "method": "One abrupt interface between two stoichiometric slabs in vacuum, at 0 K, with the film strained to the substrate. Indices are on the axes of each space group's standard setting. Each crystal was relaxed beforehand in r²SCAN+rVV10 in VASP. The learned potential PET-MAD ranked its faces and endings, and with D3 chose the arrangement, and but for magnetic metals and some other magnets set the film's thinning and inner displacements and each slab's far face, which DFT holds as they are. r²SCAN+rVV10 in our DFT code (PAW, 480 eV, dipole correction) relaxed up to 6 Å on each side of the interface, and the same atoms of each slab alone, for up to three pairs of endings. The values are those of the pair with the highest work of separation less the cost of its two cuts, which is the potential's less what the bare slabs gain in DFT.", "check_against_measurements": {"summary": "The works were compared with published values for 30 pairs. The 6 pairs of solid elements, whose values rest on estimated surface energies, were 0.27 J/m² off (root mean square), but the 24 of a metal on a carbide, nitride or boride, mostly measured as liquid drops and then raised by 28% (the median by which the solid metals' calculated surface energies exceed their liquids' measured surface tensions), were 1.3 J/m² too high on average, and their differences hardly beat predicting none (1.15 against 1.26 J/m²). The work functions of 41 faces, nearly all of elements, were 0.31 eV off, and 0.11 eV too low on average. Works between other compounds, and the distance, are unchecked. About a fifth of the library was added after this comparison: most of its magnets, ordered alloys and semimetals, every crystal of over 24 atoms, and those with Pr, Nd or a noble gas.", "properties": {"work of separation": {"bar": "missed, with an error in a change of 1.18 J/m², against a bar of 0.45 and 1.44 for predicting no change", "least_change_taken_as_resolved": "1.45 J/m²"}, "contact potential": {"bar": "missed, with an error in a change of 0.41 eV, against a bar of 0.30 and 0.82 for predicting no change", "least_change_taken_as_resolved": "0.45 eV"}}}, "warnings": ["Nothing tests how far the two crystals would react in time, or whether this interface could be grown. Other faces, endings or oxygen contents can give very different values."], "substrate": {"formula": "CoSi", "space_group": "P2_13", "lattice_lengths_A": [4.376, 4.376, 4.376], "face": "(100)", "cells_in_the_ending": 1, "outer_planes_before_relaxing": "CoSi, CoSi at 0.9 Å, CoSi at 2.2 Å", "on_the_relaxed_bare_face": "each element's outermost atom lies at a depth of 0.0 Å for Si and 0.0 Å for Co", "bare_work_function_eV": 4.6}, "film": {"formula": "YB4", "space_group": "P4/mbm", "lattice_lengths_A": [7.096, 7.096, 4.013], "face": "(001)", "cells_in_the_ending": 1, "outer_planes_before_relaxing": "Y₄, B₂ at 0.8 Å, B₁₂ at 2.0 Å", "on_the_relaxed_bare_face": "each element's outermost atom lies at a depth of 0.0 Å for Y and 0.5 Å for B", "note": "The lattice lengths are the unstrained crystal's, and the bare levels the strained film's.", "bare_work_function_eV": 3.41}, "fit": "2 cells of YB₄(001) on 5 of CoSi(100), with [1-10] along [012], in 95.7 Å² and 240 atoms; the film is strained by −2.5% and −2.5% in the plane and +0.9% along its normal", "values": {"work_of_separation_J_per_m2": 3.02, "shortest_distance_across_A": 2.51, "contact_potential_eV": -1.19}, "standard_errors": {}, "definitions": {"work_of_separation_J_per_m2": "The energy to part the interface into two relaxed slabs, with the film still strained.", "shortest_distance_across_A": "The shortest distance between an atom of the substrate and one of the film.", "contact_potential_eV": "The film's work function less the substrate's, on the bare faces that join."}, "search": ["the learned potential PET-MAD, with D3's dispersion, relaxed 64 placings of 3 pairs of endings, and has a work of separation of 3.24 J/m² for this one", "CoSi ends, before relaxing and in one cell of its face, in CoSi, CoSi at 0.9 Å, CoSi at 2.2 Å", "YB₄ ends, before relaxing and in one cell of its face, in Y₄, B₂ at 0.8 Å, B₁₂ at 2.0 Å"], "other_endings": ["in the same DFT with YB₄ ending in B₂, B₁₂ at 1.2 Å, B₂ at 2.4 Å, which ranks 0.36 J/m² behind: contact potential −0.11 eV and work of separation 2.64 J/m², with a bare work function of 4.50 eV for YB₄ and B–Co nearest across (its joined cell's furthest atom, of B, moved 0.69 Å)", "in the same DFT with YB₄ ending in Y₂, B₂ at 0.8 Å, B₁₂ at 2.0 Å (the cut goes through a plane of Y₄, and leaves it partly filled, with Y₂), which ranks 0.65 J/m² behind: contact potential −1.67 eV and work of separation 2.16 J/m², with a bare work function of 2.93 eV for YB₄ and B–Si nearest across (its joined cell's furthest atom, of Y, moved 0.46 Å)"], "bonding": "shortest distance across 2.51 Å (B–Si, the film's atom first); contacts within 1.17 times their covalent radii and 0.7 Å of both atoms' shortest: Y–Co 13.6 per nm² at 2.56–3.19 Å, Y–Si 16.7 per nm² at 2.77–3.42 Å", "structure": {"cell_A": [[4.376, 8.752, 0.0], [-8.752, 4.376, 0.0], [0.0, 0.0, 38.4]], "symbols": "Co Si Si Co Co Si Si Co Co Si Si Co Co Si Si Co Co Si Si Co Co Si Si Co Co Si Si Co Co Si Si Co Co Si Si Co Co Si Si Co Co Si Si Co Co Si Si Co Co Si Si Co Co Si Si Co Co Si Si Co Co Si Si Co Co Si Si Co Co Si Si Co Co Si Si Co Co Si Si Co Co Si Si Co Co Si Si Co Co Si Si Co Co Si Si Co Co Si Si Co Co Si Si Co Co Si Si Co Co Si Si Co Co Si Si Co Co Si Si Co B B B B B B B B B B B B B B B B Y Y Y Y B B B B B B B B B B B B B B B B Y Y Y Y B B B B B B B B B B B B B B B B Y Y Y Y B B B B B B B B B B B B B B B B Y Y Y Y B B B B B B B B B B B B B B B B Y Y Y Y B B B B B B B B B B B B B B B B Y Y Y Y", "substrate_atoms": 120, "positions_from_the_learned_potential_A": [[-3.9, 6.13, 6.9], [-1.71, 6.94, 6.83], [-3.96, 8.32, 7.47], [-1.73, 4.79, 7.71], [-2.64, 7.03, 8.99], [-0.41, 6.15, 8.97], [-2.61, 4.78, 9.79], [-0.46, 8.28, 9.87], [-3.92, 6.1, 11.12], [-1.78, 6.97, 11.16], [-3.97, 8.34, 11.97], [-1.73, 4.83, 12.02], [-2.64, 7.02, 13.3], [-0.41, 6.15, 13.34], [-2.59, 4.78, 14.16], [-0.46, 8.29, 14.21], [-3.91, 6.1, 15.45], [-1.75, 6.97, 15.55], [-3.95, 8.33, 16.3], [-1.73, 4.87, 16.37], [-2.64, 7.0, 17.66], [-0.45, 6.19, 18.02], [-2.65, 4.84, 18.64], [-0.45, 8.48, 18.66], [-3.9, 10.51, 6.9], [-1.71, 11.31, 6.83], [-3.96, 12.69, 7.47], [-1.73, 9.17, 7.71], [-2.64, 11.4, 8.99], [-0.41, 10.52, 8.97], [-2.61, 9.16, 9.79], [-4.84, 3.9, 9.87], [-3.92, 10.47, 11.12], [-1.78, 11.34, 11.16], [-3.97, 12.72, 11.97], [-1.73, 9.21, 12.02], [-2.64, 11.4, 13.3], [-0.41, 10.53, 13.34], [-2.59, 9.15, 14.15], [-4.83, 3.91, 14.19], [-3.92, 10.46, 15.44], [-1.76, 11.34, 15.5], [-3.98, 12.69, 16.35], [-1.71, 9.22, 16.37], [-2.67, 11.36, 17.57], [-0.42, 10.56, 17.8], [-2.75, 9.2, 18.43], [-4.85, 3.93, 18.46], [0.47, 1.76, 6.9], [-6.08, 6.94, 6.83], [0.42, 3.94, 7.47], [-6.11, 4.79, 7.71], [-7.01, 7.03, 8.99], [-4.78, 6.15, 8.97], [-6.98, 4.78, 9.79], [-4.84, 8.28, 9.87], [0.46, 1.72, 11.12], [-6.16, 6.97, 11.16], [0.41, 3.97, 11.97], [-6.11, 4.83, 12.02], [-7.02, 7.02, 13.3], [-4.79, 6.15, 13.34], [-6.98, 4.78, 14.15], [-4.84, 8.28, 14.19], [0.45, 1.7, 15.45], [-6.16, 6.96, 15.53], [0.4, 3.96, 16.32], [-6.12, 4.82, 16.33], [-7.04, 6.96, 17.61], [-4.77, 6.11, 17.73], [-6.99, 4.71, 18.49], [-4.85, 8.25, 18.38], [0.47, 6.13, 6.9], [2.67, 6.94, 6.83], [0.42, 8.32, 7.47], [-6.11, 9.17, 7.71], [1.74, 7.03, 8.99], [-4.78, 10.52, 8.97], [1.77, 4.78, 9.79], [3.92, 8.28, 9.87], [0.46, 6.1, 11.12], [2.6, 6.97, 11.16], [0.41, 8.34, 11.97], [-6.11, 9.21, 12.02], [1.73, 7.02, 13.3], [-4.79, 10.53, 13.34], [1.77, 4.78, 14.15], [3.91, 8.28, 14.2], [0.47, 6.09, 15.46], [2.59, 6.97, 15.54], [0.39, 8.34, 16.39], [-6.13, 9.2, 16.34], [1.69, 7.03, 17.65], [-4.83, 10.47, 17.78], [1.67, 4.76, 18.46], [3.91, 8.18, 18.62], [0.47, 10.51, 6.9], [-1.71, 2.56, 6.83], [-3.96, 3.94, 7.47], [2.64, 9.17, 7.71], [-2.64, 2.65, 8.99], [-0.41, 1.77, 8.97], [1.77, 9.16, 9.79], [-0.46, 3.9, 9.87], [0.46, 10.47, 11.12], [-1.78, 2.59, 11.16], [-3.97, 3.97, 11.97], [2.64, 9.21, 12.02], [-2.64, 2.64, 13.3], [-0.41, 1.78, 13.34], [1.78, 9.15, 14.15], [-0.46, 3.91, 14.19], [0.47, 10.46, 15.45], [-1.76, 2.61, 15.53], [-3.96, 3.97, 16.32], [2.66, 9.2, 16.35], [-2.65, 2.67, 17.6], [-0.41, 1.7, 17.8], [1.81, 9.26, 18.45], [-0.54, 3.85, 18.38], [-7.03, 7.32, 31.57], [-2.65, 5.13, 31.57], [-5.19, 3.67, 30.38], [-0.1, 6.6, 30.38], [-1.18, 2.59, 30.38], [-4.11, 7.68, 30.38], [0.43, 2.78, 30.6], [-5.72, 7.49, 30.61], [-0.3, 8.21, 30.6], [-0.62, 10.81, 30.61], [-1.51, 5.78, 30.62], [-3.78, 4.49, 30.6], [-2.0, 4.0, 30.6], [-3.3, 6.27, 30.61], [-7.02, 7.33, 29.47], [-2.64, 5.14, 29.47], [-3.18, 2.67, 28.61], [-2.11, 7.6, 28.61], [-0.18, 4.6, 28.61], [-5.11, 5.67, 28.61], [-7.02, 7.33, 27.81], [-2.65, 5.14, 27.81], [-5.17, 3.66, 26.59], [-0.12, 6.62, 26.59], [-1.16, 2.61, 26.59], [-4.13, 7.67, 26.59], [0.49, 2.8, 26.6], [-5.78, 7.48, 26.59], [-0.31, 8.27, 26.59], [-0.61, 10.76, 26.59], [-1.58, 5.79, 26.59], [-3.72, 4.49, 26.59], [-1.99, 4.07, 26.59], [-3.3, 6.21, 26.59], [-7.02, 7.32, 25.42], [-2.65, 5.13, 25.4], [-3.15, 2.64, 24.55], [-2.15, 7.62, 24.56], [-0.17, 4.64, 24.58], [-5.14, 5.62, 24.57], [-7.01, 7.32, 23.83], [-2.67, 5.12, 23.77], [-5.18, 3.65, 22.56], [-0.14, 6.59, 22.63], [-1.18, 2.63, 22.62], [-4.12, 7.66, 22.63], [0.5, 2.83, 22.64], [-5.78, 7.45, 22.63], [-0.34, 8.25, 22.55], [-0.6, 10.73, 22.47], [-1.6, 5.76, 22.58], [-3.74, 4.49, 22.55], [-2.04, 4.06, 22.57], [-3.3, 6.19, 22.57], [-7.01, 7.35, 21.41], [-2.66, 5.12, 21.31], [-3.2, 2.63, 20.57], [-2.19, 7.55, 20.68], [-0.16, 4.59, 20.81], [-5.14, 5.73, 20.65], [-0.46, 9.51, 31.57], [-4.84, 11.7, 31.57], [1.37, 5.86, 30.38], [-6.67, 4.41, 30.38], [-3.37, 9.16, 30.38], [-1.92, 1.12, 30.38], [-1.76, 9.35, 30.6], [0.84, 9.67, 30.61], [-6.86, 6.03, 30.6], [1.56, 4.25, 30.61], [-3.7, 12.35, 30.62], [2.78, 6.67, 30.6], [-4.19, 10.56, 30.6], [3.27, 8.46, 30.61], [-0.46, 9.51, 29.47], [-4.83, 11.7, 29.47], [-5.37, 9.24, 28.61], [0.08, 1.04, 28.61], [-2.37, 11.16, 28.61], [1.45, 7.86, 28.61], [-0.46, 9.52, 27.81], [-4.83, 11.7, 27.81], [1.39, 5.84, 26.59], [-6.68, 4.43, 26.59], [-3.35, 9.18, 26.59], [-1.94, 1.1, 26.59], [-1.7, 9.37, 26.6], [0.78, 9.66, 26.59], [-6.87, 6.09, 26.59], [1.58, 4.19, 26.59], [-3.77, 12.36, 26.59], [2.85, 6.68, 26.59], [-4.18, 10.64, 26.59], [3.27, 8.4, 26.59], [-0.46, 9.52, 25.37], [-4.83, 11.71, 25.38], [-5.32, 9.23, 24.57], [0.03, 1.07, 24.58], [-2.34, 11.21, 24.53], [1.44, 7.83, 24.55], [-0.46, 9.52, 23.73], [-4.81, 11.72, 23.75], [1.42, 5.85, 22.65], [-6.68, 4.43, 22.59], [-3.36, 9.19, 22.6], [-1.94, 1.1, 22.58], [-1.7, 9.37, 22.51], [0.77, 9.62, 22.5], [-6.89, 6.09, 22.62], [1.62, 4.19, 22.65], [-3.76, 12.37, 22.53], [2.88, 6.71, 22.55], [-4.16, 10.67, 22.54], [3.29, 8.41, 22.54], [-0.47, 9.42, 21.23], [-4.82, 11.77, 21.25], [-5.33, 9.23, 20.77], [0.04, 1.19, 20.71], [-2.33, 11.25, 20.54], [1.42, 7.7, 20.69]], "relaxed_positions_A": [[-3.9, 6.13, 6.9], [-1.71, 6.94, 6.83], [-3.96, 8.32, 7.47], [-1.73, 4.79, 7.71], [-2.64, 7.03, 8.99], [-0.41, 6.15, 8.97], [-2.61, 4.78, 9.79], [-0.46, 8.28, 9.87], [-3.92, 6.1, 11.12], [-1.78, 6.97, 11.16], [-3.97, 8.34, 11.97], [-1.73, 4.83, 12.02], [-2.64, 7.02, 13.3], [-0.41, 6.15, 13.34], [-2.59, 4.78, 14.16], [-0.46, 8.29, 14.22], [-3.91, 6.11, 15.47], [-1.76, 6.97, 15.57], [-3.95, 8.32, 16.31], [-1.75, 4.87, 16.41], [-2.64, 7.01, 17.71], [-0.47, 6.21, 18.01], [-2.69, 4.87, 18.76], [-0.48, 8.55, 18.77], [-3.9, 10.51, 6.9], [-1.71, 11.31, 6.83], [-3.96, 12.69, 7.47], [-1.73, 9.17, 7.71], [-2.64, 11.4, 8.99], [-0.41, 10.52, 8.97], [-2.61, 9.16, 9.79], [-4.84, 3.9, 9.87], [-3.92, 10.47, 11.12], [-1.78, 11.34, 11.16], [-3.97, 12.72, 11.97], [-1.73, 9.21, 12.02], [-2.64, 11.4, 13.3], [-0.41, 10.53, 13.34], [-2.59, 9.16, 14.16], [-4.83, 3.92, 14.2], [-3.92, 10.45, 15.48], [-1.76, 11.33, 15.52], [-3.98, 12.69, 16.36], [-1.71, 9.21, 16.42], [-2.68, 11.36, 17.6], [-0.42, 10.58, 17.83], [-2.79, 9.21, 18.45], [-4.87, 3.94, 18.47], [0.47, 1.76, 6.9], [-6.08, 6.94, 6.83], [0.42, 3.94, 7.47], [-6.11, 4.79, 7.71], [-7.01, 7.03, 8.99], [-4.78, 6.15, 8.97], [-6.98, 4.78, 9.79], [-4.84, 8.28, 9.87], [0.46, 1.72, 11.12], [-6.16, 6.97, 11.16], [0.41, 3.97, 11.97], [-6.11, 4.83, 12.02], [-7.02, 7.02, 13.3], [-4.79, 6.15, 13.34], [-6.98, 4.78, 14.15], [-4.83, 8.29, 14.2], [0.45, 1.7, 15.48], [-6.16, 6.96, 15.53], [0.4, 3.97, 16.32], [-6.13, 4.82, 16.36], [-7.06, 6.97, 17.62], [-4.78, 6.1, 17.74], [-7.0, 4.72, 18.52], [-4.88, 8.24, 18.4], [0.47, 6.13, 6.9], [2.67, 6.94, 6.83], [0.42, 8.32, 7.47], [-6.11, 9.17, 7.71], [1.74, 7.03, 8.99], [-4.78, 10.52, 8.97], [1.77, 4.78, 9.79], [3.92, 8.28, 9.87], [0.46, 6.1, 11.12], [2.6, 6.97, 11.16], [0.41, 8.34, 11.97], [-6.11, 9.21, 12.02], [1.73, 7.02, 13.3], [-4.79, 10.53, 13.34], [1.77, 4.79, 14.15], [3.91, 8.29, 14.21], [0.45, 6.1, 15.49], [2.59, 6.96, 15.55], [0.4, 8.35, 16.39], [-6.14, 9.19, 16.36], [1.65, 7.04, 17.69], [-4.86, 10.48, 17.81], [1.65, 4.76, 18.47], [3.87, 8.15, 18.71], [0.47, 10.51, 6.9], [-1.71, 2.56, 6.83], [-3.96, 3.94, 7.47], [2.64, 9.17, 7.71], [-2.64, 2.65, 8.99], [-0.41, 1.77, 8.97], [1.77, 9.16, 9.79], [-0.46, 3.9, 9.87], [0.46, 10.47, 11.12], [-1.78, 2.59, 11.16], [-3.97, 3.97, 11.97], [2.64, 9.21, 12.02], [-2.64, 2.64, 13.3], [-0.41, 1.78, 13.34], [1.78, 9.16, 14.16], [-0.46, 3.92, 14.2], [0.47, 10.47, 15.49], [-1.76, 2.61, 15.56], [-3.96, 3.98, 16.35], [2.67, 9.18, 16.39], [-2.65, 2.69, 17.66], [-0.4, 1.69, 17.82], [1.81, 9.27, 18.47], [-0.56, 3.86, 18.39], [-7.03, 7.33, 31.53], [-2.65, 5.14, 31.53], [-5.19, 3.68, 30.34], [-0.1, 6.6, 30.35], [-1.18, 2.6, 30.34], [-4.11, 7.68, 30.34], [0.43, 2.79, 30.57], [-5.72, 7.49, 30.57], [-0.3, 8.22, 30.57], [-0.62, 10.82, 30.57], [-1.51, 5.79, 30.58], [-3.78, 4.49, 30.56], [-2.0, 4.0, 30.57], [-3.3, 6.28, 30.57], [-7.02, 7.33, 29.44], [-2.64, 5.15, 29.44], [-3.18, 2.68, 28.58], [-2.11, 7.61, 28.57], [-0.18, 4.61, 28.57], [-5.11, 5.68, 28.58], [-7.02, 7.33, 27.77], [-2.65, 5.15, 27.77], [-5.17, 3.66, 26.56], [-0.12, 6.63, 26.56], [-1.16, 2.62, 26.56], [-4.13, 7.67, 26.56], [0.49, 2.81, 26.56], [-5.78, 7.48, 26.56], [-0.31, 8.28, 26.56], [-0.61, 10.76, 26.56], [-1.58, 5.8, 26.56], [-3.72, 4.49, 26.56], [-1.99, 4.08, 26.56], [-3.3, 6.21, 26.56], [-7.02, 7.33, 25.39], [-2.65, 5.14, 25.37], [-3.16, 2.65, 24.51], [-2.14, 7.63, 24.53], [-0.17, 4.65, 24.57], [-5.13, 5.64, 24.55], [-7.01, 7.33, 23.79], [-2.67, 5.13, 23.73], [-5.17, 3.65, 22.51], [-0.14, 6.6, 22.6], [-1.18, 2.64, 22.57], [-4.13, 7.66, 22.59], [0.5, 2.84, 22.6], [-5.78, 7.46, 22.6], [-0.34, 8.25, 22.52], [-0.6, 10.73, 22.44], [-1.6, 5.77, 22.55], [-3.73, 4.49, 22.51], [-2.03, 4.07, 22.53], [-3.31, 6.2, 22.54], [-7.01, 7.36, 21.36], [-2.65, 5.12, 21.25], [-3.2, 2.64, 20.61], [-2.21, 7.56, 20.7], [-0.14, 4.61, 20.79], [-5.16, 5.73, 20.68], [-0.46, 9.52, 31.53], [-4.84, 11.7, 31.53], [1.37, 5.87, 30.34], [-6.67, 4.42, 30.35], [-3.37, 9.16, 30.34], [-1.92, 1.12, 30.34], [-1.76, 9.35, 30.57], [0.84, 9.68, 30.57], [-6.86, 6.03, 30.57], [1.56, 4.25, 30.57], [-3.7, 12.35, 30.58], [2.78, 6.68, 30.56], [-4.19, 10.57, 30.57], [3.27, 8.47, 30.57], [-0.46, 9.52, 29.44], [-4.83, 11.71, 29.44], [-5.37, 9.24, 28.58], [0.08, 1.05, 28.57], [-2.37, 11.17, 28.57], [1.45, 7.87, 28.58], [-0.46, 9.52, 27.77], [-4.83, 11.71, 27.77], [1.39, 5.85, 26.56], [-6.68, 4.44, 26.56], [-3.35, 9.18, 26.56], [-1.94, 1.11, 26.56], [-1.7, 9.37, 26.56], [0.78, 9.67, 26.56], [-6.87, 6.09, 26.56], [1.58, 4.2, 26.56], [-3.77, 12.36, 26.56], [2.85, 6.68, 26.56], [-4.18, 10.64, 26.56], [3.27, 8.4, 26.56], [-0.46, 9.53, 25.35], [-4.83, 11.71, 25.36], [-5.33, 9.23, 24.55], [0.04, 1.07, 24.55], [-2.35, 11.2, 24.51], [1.44, 7.84, 24.53], [-0.46, 9.52, 23.69], [-4.81, 11.73, 23.71], [1.42, 5.86, 22.62], [-6.68, 4.45, 22.54], [-3.35, 9.2, 22.57], [-1.94, 1.1, 22.54], [-1.7, 9.38, 22.48], [0.77, 9.62, 22.47], [-6.89, 6.11, 22.59], [1.62, 4.2, 22.62], [-3.75, 12.38, 22.5], [2.88, 6.7, 22.53], [-4.16, 10.67, 22.5], [3.29, 8.42, 22.52], [-0.47, 9.41, 21.17], [-4.81, 11.78, 21.2], [-5.32, 9.24, 20.77], [0.04, 1.2, 20.72], [-2.33, 11.27, 20.58], [1.43, 7.71, 20.73]], "largest_force_eV_per_A": 0.041}, "run_times": ["structure search with the learned potential PET-MAD and D3 (240 atoms): 732 s on 16 vCPUs (AMD EPYC).", "r²SCAN+rVV10 relaxation of a slab in our DFT code, 5 runs (120 to 240 atoms): 110 to 1,295 s each on 16 vCPUs (Intel Xeon).", "r²SCAN+rVV10 single point of a slab in our DFT code, 5 runs (120 to 240 atoms): 71 to 1,058 s each on 16 vCPUs (Intel Xeon).", "r²SCAN+rVV10 relaxation of a slab in our DFT code, 2 runs (120 atoms): 283 to 302 s each on 16 vCPUs (Intel Xeon).", "r²SCAN+rVV10 single point of a slab in our DFT code, 2 runs (120 atoms): 312 to 431 s each on 16 vCPUs (Intel Xeon)."]}